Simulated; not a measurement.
{"formula": "Li3Sc2VO6", "space_group": "P-1", "property": "effective masses", "method": {"name": "r²SCAN+U without spin–orbit coupling or phonons, as the bare bands' conductivity masses, averaged over each edge's carriers at 300 K", "program": "The DFT code and BoltzTraP2 26.3.1"}, "notes": ["A carrier's mass is the harmonic mean over directions.", "The distance to the next band is the least at one k-point, among the states within 0.1 eV of the edge.", "The moments are held in their order, which a real crystal may have lost at 300 K. Another order, even of nearly the same energy, can halve or double a heavy mass.", "These masses can depend strongly on the U, and with the same U two codes differed by a quarter in one of our tests. Real carriers in such a crystal may hop as small polarons, which are left out.", "The remaining notes are on the crystal's structure and ground state.", "In our tests on oxides, the gap in r²SCAN with a U missed measured ones by 0.5 eV on average, and was about as often too wide as too narrow.", "r²SCAN+U can choose the wrong magnetic order, or give one to a crystal that really has none.", "With a U, an order of the d orbitals can distort a crystal far more than it really does."], "caution": "Some of these results are doubtful; see the notes after them.", "values": {"electron_mass_mₑ": 3.1, "electron_masses_by_direction_mₑ": {"at 22° from [111]": 1.8, "at 15° from [10−1]": 3.2, "at 13° from [1−10]": 8.9}, "electron_density_of_states_mass_mₑ": 3.1, "effective_density_of_conduction_states_at_300_K_per_cm3": 1.4e+20, "distance_to_the_next_conduction_band_of_its_spin_eV": 0.99, "hole_mass_mₑ": 6.6, "hole_masses_by_direction_mₑ": {"at 3° from a": 2.5, "at 6° from b": 30, "at 5° from the normal to the ab plane": 43}, "hole_density_of_states_mass_mₑ": 11, "effective_density_of_valence_states_at_300_K_per_cm3": 8.6e+20, "distance_to_the_next_valence_band_of_its_spin_eV": 0.0}, "structure": {"cell": {"a": 3.05, "b": 5.98, "c": 6.746, "alpha": 101.7, "beta": 102.84, "gamma": 90.36}, "sites": [["Li", "1a", 0, 0, 0], ["Li", "2i", 0.3435, 0.6743, 0.6866], ["Sc", "2i", 0.3335, 0.1729, 0.6696], ["V", "1c", 0, 0.5, 0], ["O", "2i", 0.1569, 0.5829, 0.3123], ["O", "2i", 0.1728, 0.0715, 0.3409], ["O", "2i", 0.4838, 0.7345, 0.0055]], "relaxed_in": "r²SCAN+U (U = 1 eV on V)", "starting_structure": "a calculated one from the Alexandria database"}, "ground_state": {"method": "r²SCAN+U", "program": "dft", "energy_above_hull_meV_per_atom": 39, "magnetic_order": "antiferromagnetic"}, "notes_on_the_results": {"notes": ["The gap of these bands, 1.48 eV, is well under HSE06's, 2.92, but HSE06 can overstate the gaps of such compounds, so either may be the nearer.", "The magnetic cell is twice as large as the crystal's primitive cell. That folds the bands, so the next band can be the same one, brought from another wavevector.", "The remaining notes are on the crystal's structure and ground state.", "The crystal's relaxation began in space group C2/m with 12 atoms in the primitive cell, and didn't keep that symmetry.", "Against the structure on which the magnetic orders were first compared, the lowest one's relaxation shifts atoms by up to 0.06 Å."], "on_the_method": {"known_error": "We have no test on magnets or on bands as narrow as its electrons' and holes', whose masses depend strongly on the functional and the U, and whose real carriers often hop as small polarons."}}, "run_times": {"this_property": ["r²SCAN+U single point with band energies, 5 runs (24 atoms, 192 k-points, spin-polarised): from 50 s (bands at 7 k-points) to 89 s (bands at 320 k-points) on 16 vCPUs (Intel Xeon), summing to 6.0 min.", "BoltzTraP2, band interpolation and Boltzmann transport (24 atoms, 6 bands, 395 irreducible k-points): 8 s on 4 vCPUs (Intel Xeon).", "Together these used 97 vCPU-minutes."]}}